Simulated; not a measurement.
{"series": "Permittivity and gap: perovskite SrTiO₃ with 2 Ca for Sr in 8 formula units, made neutral, with its cations in a quasi-random order, stress-free", "what_changes": "what makes it neutral", "about": "These values are gathered from the members' own records, and the series may have further members that aren't given here. A pair of members is compared in the methods that have both. The methods disagree on it if two put it in opposite orders, each by more than any stated margin, and it's otherwise too close to tell if one is within that margin. Signs are counted likewise. A percentage is null where the mean size is within the margin. Agreement between methods doesn't show that they're right.", "quantities": [{"quantity": "1000 over the mean static permittivity", "methods_and_checks": ["DFT in VASP at 0 K, in small ordered cells, from structures that the learned potential PET-MAD proposed. Each functional has its own relaxations. A ferroelectric cell's permittivity is that of one frozen domain. So a dopant or strain that makes it more polar can lower it here, and yet raise it at room temperature, by bringing the Curie point nearer. No such permittivity has a check against measurements. Of the checks against measurements that bear on such cells, r²SCAN+rVV10 passed 2 and missed 3, as the members' records say. It missed the check of changes with doping and alloying. A doped cell is one arrangement in one shape of cell, either of which can decide the sign of a change. Undoped SrTiO₃ is slightly ferroelectric here in r²SCAN+rVV10 and PBEsol, but not in the LDA, so a change that undoes this can raise its permittivity. The real crystal isn't polar even when cold, because of its ions' quantum motion, which is left out here."], "members": [{"member": "2 Hf for Ti", "note": "As the cell repeats, its added Ca and Hf atoms form endless rows of sites under 4 Å apart. Its own record lists a doubt."}, {"member": "2 Zr for Ti", "note": "As the cell repeats, its added Ca and Zr atoms form endless rows of sites under 4 Å apart. Its own record lists a doubt."}]}, {"quantity": "the permittivity between fields of ±1 MV/cm along the most polarisable axis", "methods_and_checks": ["DFT in VASP at 0 K, in small ordered cells, from structures that the learned potential PET-MAD proposed. Each functional has its own relaxations. Of the checks against measurements that bear on such cells, r²SCAN+rVV10 passed none and missed 1, as the members' records say. A doped cell is one arrangement in one shape of cell, either of which can decide the sign of a change."], "members": [{"member": "2 Hf for Ti", "note": "As the cell repeats, its added Ca and Hf atoms form endless rows of sites under 4 Å apart. Its own record lists a doubt."}, {"member": "2 Zr for Ti", "note": "As the cell repeats, its added Ca and Zr atoms form endless rows of sites under 4 Å apart. Its own record lists a doubt."}]}, {"quantity": "the gap, in eV", "methods_and_checks": ["DFT in VASP at 0 K, in small ordered cells, from structures that the learned potential PET-MAD proposed. Each functional has its own relaxations, but for the hybrids and any G₀W₀, which are on the r²SCAN+rVV10 structures. Of the checks against measurements that bear on such cells, HSE06 passed 1 and missed none, as the members' records say. A doped cell is one arrangement in one shape of cell, either of which can decide the sign of a change."], "members": [{"member": "2 Hf for Ti", "note": "As the cell repeats, its added Ca and Hf atoms form endless rows of sites under 4 Å apart. Its own record lists a doubt.", "r²SCAN+rVV10": 2.82, "PBEsol": 2.47, "LDA": 2.39, "HSE06": 3.97, "dielectric-dependent hybrid": 4.09}, {"member": "2 Zr for Ti", "note": "As the cell repeats, its added Ca and Zr atoms form endless rows of sites under 4 Å apart. Its own record lists a doubt.", "r²SCAN+rVV10": 2.84, "PBEsol": 2.48, "LDA": 2.41, "HSE06": 3.99, "dielectric-dependent hybrid": 4.1}], "agreement": {"margin": 0.02, "all methods": {"on_each_member's_sign": {"agree": 2, "disagree": 0}, "on_each_pair's_order": {"agree": 0, "disagree": 0, "too_close_to_tell": 1}}, "PBEsol against r²SCAN+rVV10": {"on_each_member's_sign": {"agree": 2, "disagree": 0}, "on_each_pair's_order": {"agree": 0, "disagree": 0, "too_close_to_tell": 1}, "mean_difference": -0.355, "mean_absolute_difference_as_percent_of_the_mean_size": 12.5, "mean_absolute_difference_in_changes_between_members_as_percent_of_their_mean_size": 50.0}, "LDA against r²SCAN+rVV10": {"on_each_member's_sign": {"agree": 2, "disagree": 0}, "on_each_pair's_order": {"agree": 0, "disagree": 0, "too_close_to_tell": 1}, "mean_difference": -0.43, "mean_absolute_difference_as_percent_of_the_mean_size": 15.2, "mean_absolute_difference_in_changes_between_members_as_percent_of_their_mean_size": 0.0}, "HSE06 against r²SCAN+rVV10": {"on_each_member's_sign": {"agree": 2, "disagree": 0}, "on_each_pair's_order": {"agree": 0, "disagree": 0, "too_close_to_tell": 1}, "mean_difference": 1.15, "mean_absolute_difference_as_percent_of_the_mean_size": 40.6, "mean_absolute_difference_in_changes_between_members_as_percent_of_their_mean_size": 0.0}, "dielectric-dependent hybrid against r²SCAN+rVV10": {"on_each_member's_sign": {"agree": 2, "disagree": 0}, "on_each_pair's_order": {"agree": 0, "disagree": 0, "too_close_to_tell": 1}, "mean_difference": 1.26, "mean_absolute_difference_as_percent_of_the_mean_size": 44.7, "mean_absolute_difference_in_changes_between_members_as_percent_of_their_mean_size": 50.0}}}]}